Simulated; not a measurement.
{"property": "energy of a planar fault in a random alloy", "host": "GaAs", "host_structure": "zinc-blende", "alloy": "Ga(1−x)Al(x)As at x = 0.25", "fault": "intrinsic stacking fault on (1 1 1)", "series": ["The intrinsic stacking fault on (1 1 1) in zinc-blende Ga(1−x)Al(x)As"], "definition": "The energy is the excess over the same cell before it slips, for each unit of area. It's the mean over six planes, each slipped in turn in its three directions, with no atoms changing places, and so with no segregation. The alloy is taken as random, in the host's structure, and needn't be stable so.", "method": "r²SCAN, with plane waves and PAW, in a leaning periodic cell of 144 atoms with no vacuum, and one fault in its 20 Å. The cell is a special quasirandom one of our own making, with as many guests in each plane, annealed so that their pairs, and the changes in those on slipping, are near a random alloy's. Its volume and atoms were relaxed. After each slip the atoms and the cell's height relaxed again. The plane waves faded out smoothly about a cutoff of 390 eV, with Gaussian smearing of 0.02 eV, and energies are taken to zero width. It was relaxed on 2×2×1 k-points, and its energy is on 3×3×1. The DFT code's search for lower electronic states ran on each final structure, and included magnetic ones. HSE06 and PBEsol repeated every slip as single points on r²SCAN's structures, at 300 and 300 eV. The structures were scaled by 0.999 for PBEsol, which brings the pure host to that functional's own volume. HSE06 took the coarser mesh, and its energies add r²SCAN's change from that to the finer one. There is no spin–orbit coupling, and no vibration or temperature. r²SCAN took 3 such cells, from different seeds, and the energy is their mean. The other methods took the first alone, and add r²SCAN's change from that to the mean. The details below are the first's.", "known_errors": "The changes from the pure host missed their check against six measured alloys, of Cu, Ag, Ni and Ge. All fell, as measured, but five fell too far, and the median error was 91% (19 mJ/m²). In Cu that can take the energy below zero, where the measured ones stay positive. The one semiconductor was GeSi, whose measured change is within its own error. Real alloys needn't be random. Denser k-meshes moved three metallic alloys' energies by about 2 mJ/m² or less, which is up to a third of a small one. Six pure metals in this short cell were within 3 mJ/m² of their own records, which is 16% for Ag. Dilute cells from different seeds can be alike, and then understate the error.", "fault_energy_mJ_per_m2": {"r2SCAN": 44.1, "HSE06": 37.8, "PBEsol": 37.9}, "agreement": "The methods agree on the sign. They span 6.3, or 16% of their mean size.", "by_cell_r2SCAN_mJ_per_m2": [44.1, 44.1, 44.1], "by_slip_mJ_per_m2": {"r2SCAN": [44.5, 44.1, 43.8, 44.5, 43.8, 44.0, 44.0, 44.0, 43.7, 44.9, 44.0, 43.7, 44.9, 43.4, 44.2, 44.6, 43.8, 44.2], "HSE06": [38.1, 37.8, 37.6, 38.2, 37.5, 37.8, 37.8, 37.8, 37.5, 38.5, 37.8, 37.5, 38.4, 37.2, 37.9, 38.2, 37.5, 37.8], "PBEsol": [38.3, 37.9, 37.7, 38.3, 37.6, 37.8, 37.8, 37.8, 37.5, 38.7, 37.8, 37.5, 38.7, 37.2, 38.1, 38.4, 37.6, 38.0]}, "standard_deviation_of_single_slips_r2SCAN_mJ_per_m2": 0.4, "at_the_fault_r2SCAN": {"on_the_coarser_mesh_mJ_per_m2": 44.1, "expansion_along_the_normal_ang": 0.032, "bonds_across_a_plane": {"Al–As": {"count": 9.0, "mean_ang": 2.459}, "As–Ga": {"count": 27.0, "mean_ang": 2.459}}}, "before_the_slip_r2SCAN": {"a_ang": 5.672, "a_over_the_host's": 1.0006, "bonds_in_the_cell": {"Al–As": {"count": 72.0, "mean_ang": 2.456}, "As–Ga": {"count": 216.0, "mean_ang": 2.456}}, "mean_bader_charges_e": {"Al": 2.1, "Ga": 0.77, "As": -1.11}, "cell_ang": [[12.031, -6.946, 0.0], [0.0, 13.893, 0.0], [0.0, 0.0, 19.647]], "atoms_ang": ["Al 2.005 1.158 0.409", "Ga 4.009 4.631 0.408", "Ga 6.015 1.157 0.407", "Ga 8.023 4.632 0.411", "Al 10.026 1.161 0.412", "Ga -0.002 11.579 0.410", "Ga 2.005 8.102 0.411", "Ga 4.010 -2.317 0.407", "Ga 6.014 8.102 0.404", "Al 8.021 -2.314 0.411", "Ga 10.028 -5.791 0.409", "Ga 0.004 4.632 0.410", "As 2.005 1.158 2.864", "As 4.010 4.630 2.865", "As 6.015 1.160 2.865", "As 8.021 4.631 2.866", "As 10.024 1.157 2.867", "As 0.002 11.576 2.867", "As 2.006 8.104 2.866", "As 4.009 -2.316 2.865", "As 6.017 8.104 2.863", "As 8.020 -2.314 2.867", "As 10.027 -5.788 2.865", "As -0.001 4.629 2.866", "Ga 4.008 2.315 3.685", "Al 6.015 5.789 3.681", "Ga 8.021 2.316 3.685", "Ga 10.030 5.789 3.682", "Ga -0.002 9.258 3.683", "Ga 2.006 -1.154 3.685", "Al 4.013 9.261 3.682", "Ga 6.012 -1.155 3.684", "Al 8.020 -4.629 3.682", "Ga 10.028 -1.158 3.688", "Ga 0.002 2.313 3.685", "Ga 2.002 5.786 3.681", "As 4.010 2.316 6.140", "As 6.016 5.791 6.138", "As 8.019 2.316 6.142", "As 10.027 5.790 6.139", "As 0.001 9.261 6.140", "As 2.004 -1.160 6.140", "As 4.012 9.261 6.139", "As 6.013 -1.158 6.140", "As 8.021 -4.630 6.139", "As 10.026 -1.159 6.142", "As 0.000 2.317 6.141", "As 2.008 5.787 6.139", "Ga 0.000 0.003 6.955", "Ga 2.005 3.473 6.958", "Ga 4.006 0.000 6.957", "Ga 6.012 3.477 6.958", "Al 8.018 -0.001 6.958", "Al 10.027 3.474 6.955", "Ga 0.004 6.941 6.957", "Al 2.007 10.416 6.958", "Ga 4.012 6.945 6.961", "Ga 6.016 -3.475 6.961", "Ga 8.022 6.950 6.962", "Ga 10.027 -3.475 6.960", "As -0.002 0.001 9.413", "As 2.006 3.471 9.414", "As 4.009 -0.001 9.415", "As 6.016 3.473 9.415", "As 8.022 0.001 9.414", "As 10.026 3.474 9.412", "As 0.001 6.946 9.416", "As 2.003 10.418 9.414", "As 4.011 6.948 9.415", "As 6.013 -3.472 9.416", "As 8.022 6.948 9.417", "As 10.029 -3.472 9.415", "Ga 2.002 1.155 10.231", "Ga 4.010 4.633 10.231", "Al 6.015 1.156 10.232", "Al 8.022 4.633 10.232", "Al 10.027 1.160 10.234", "Ga 0.002 11.579 10.236", "Ga 2.006 8.102 10.234", "Ga 4.004 -2.318 10.234", "Ga 6.017 8.106 10.231", "Ga 8.021 -2.320 10.232", "Ga 10.026 -5.785 10.232", "Ga 0.005 4.630 10.233", "As 2.007 1.156 12.688", "As 4.013 4.630 12.688", "As 6.015 1.157 12.688", "As 8.020 4.633 12.689", "As 10.027 1.157 12.690", "As -0.003 11.579 12.691", "As 2.005 8.103 12.689", "As 4.009 -2.315 12.690", "As 6.015 8.104 12.688", "As 8.022 -2.317 12.690", "As 10.026 -5.787 12.688", "As 0.002 4.631 12.690", "Al 4.012 2.315 13.508", "Ga 6.015 5.791 13.509", "Ga 8.022 2.319 13.511", "Ga 10.024 5.792 13.508", "Ga 0.002 9.264 13.508", "Ga 2.001 -1.160 13.506", "Ga 4.008 9.261 13.505", "Al 6.017 -1.159 13.505", "Ga 8.019 -4.634 13.507", "Al 10.026 -1.158 13.510", "Ga 0.003 2.312 13.504", "Ga 2.010 5.787 13.504", "As 4.011 2.314 15.964", "As 6.015 5.788 15.965", "As 8.021 2.318 15.966", "As 10.025 5.791 15.962", "As 0.001 9.263 15.965", "As 2.007 -1.158 15.964", "As 4.009 9.261 15.962", "As 6.014 -1.161 15.961", "As 8.020 -4.630 15.965", "As 10.027 -1.159 15.965", "As 0.001 2.317 15.962", "As 2.006 5.787 15.961", "Ga 0.000 0.001 16.778", "Ga 2.009 3.473 16.781", "Ga 4.013 -0.001 16.785", "Ga 6.013 3.472 16.784", "Ga 8.014 0.001 16.783", "Al 10.029 3.478 16.781", "Al 0.002 6.946 16.781", "Ga 2.007 10.421 16.781", "Ga 4.011 6.945 16.781", "Ga 6.012 -3.476 16.783", "Ga 8.019 6.948 16.780", "Al 10.027 -3.474 16.784", "As 0.001 0.000 19.236", "As 2.006 3.472 19.237", "As 4.009 -0.001 19.239", "As 6.016 3.474 19.240", "As 8.023 0.001 19.239", "As 10.028 3.473 19.237", "As -0.001 6.948 19.237", "As 2.004 10.420 19.239", "As 4.010 6.945 19.237", "As 6.017 -3.475 19.239", "As 8.021 6.947 19.237", "As 10.026 -3.473 19.239"]}, "run_times": ["r²SCAN relaxation of the perfect crystal, in the DFT code (2 atoms): 9 s on 8 vCPUs (AMD EPYC).", "r²SCAN relaxation and single point of the perfect alloy, in the DFT code, 3 runs (144 atoms): 441 to 527 s each on 16 vCPUs (AMD EPYC).", "r²SCAN relaxation and single point of the alloy, slipped on one plane, in the DFT code, 54 runs (144 atoms): 348 to 631 s each on 16 vCPUs (AMD EPYC).", "HSE06 single points on r²SCAN's structures, in the DFT code (144 atoms): 245 s on one H200.", "PBEsol search for the perfect crystal's volume, in the DFT code (2 atoms): 3 s on 8 vCPUs (AMD EPYC).", "PBEsol single points on r²SCAN's structures, in the DFT code, 19 runs (144 atoms): 112 to 167 s each on 16 vCPUs (AMD EPYC)."]}